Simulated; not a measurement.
{"formula": "Pb5(PO4)3Cl", "space_group": "P6_3/m", "property": "the electronic and static permittivities, Born charges and optical vibrations at Γ", "method": {"name": "the dielectric response, starting from the crystal as relaxed in LDA", "program": "our DFT code", "run_in": "LDA", "as_run": ["Our DFT code calculated the response to a field and the vibrations at Γ by perturbation theory in LDA, for the relaxed crystal."], "by_quantity": ["birefringence: LDA, of the electrons alone, at long wavelengths; in size", "refractive index: LDA, of the electrons alone, at long wavelengths"], "in_general": "Perturbation theory gives the electronic permittivity and, except in most magnets, the Born charges. Where it can't take the ground state's functional, another stands in. Harmonic vibrations give the ions' part. Against measurements, r²SCAN's electronic permittivity was typically 5% off (HSE06's 2%), at worst 31% high or 66% low, and the top frequency 3%. Across 120 crystals, r²SCAN's static permittivity was typically 4% off below 20, and 21% above. Our DFT code gives the electrons' response and force constants. A repeat uses VASP. Our own scripts take slopes where runs give only forces or Berry phases, impose symmetry and sum rules, find the modes, and apply Gonze and Lee's formulas."}, "notes": ["Our DFT code calculated the response to a field and the vibrations at Γ by perturbation theory in LDA, for the relaxed crystal."], "values": {"electronic_permittivity": 4.58, "static_permittivity": 41.3, "refractive_index": 2.139, "birefringence": 0.004, "lowest_optical_vibration_at_Γ_in_cm⁻¹": 32, "highest_vibration_at_Γ_without_the_longitudinal_shift_in_cm⁻¹": 1070, "highest_vibration_at_Γ_with_the_longitudinal_shift_in_cm⁻¹": 1070}, "structure": {"cell": {"a": 9.838, "c": 7.188}, "sites": [["Pb", "4f", "1/3", "2/3", 0.0037], ["Pb", "6h", 0.2504, 0.003, 0.25], ["P", "6h", 0.4079, 0.3756, 0.25], ["O", "6h", 0.1468, 0.6645, 0.25], ["O", "6h", 0.5246, 0.1151, 0.25], ["O", "12i", 0.0914, 0.3599, 0.5771], ["Cl", "2b", 0, 0, 0]], "relaxed_in": "LDA", "starting_structure": "a measured one from the Crystallography Open Database"}, "notes_on_the_results": {"notes": ["Electronic permittivity ε∞, with the ions held: 4.57 in the plane of a and b and 4.59 along c, with a mean of 4.58. Well below the gap and above the vibrations, the mean gives a refractive index of 2.139, and the birefringence is 0.004, with the higher index for a field along c.", "Born charges in e, as means over directions, with their range over an element's sites: Pb +3.53 to +3.55, P +3.76, O −2.38 to −2.21, Cl −1.84.", "Static permittivity, with the ions free and the cell held: 23.4 in the plane of a and b and 77.0 along c, with a mean of 41.3. Of the 36.7 that the ions add to the mean, 14.5 comes from the vibration at 34 cm⁻¹ (kinetic energy 75% Pb and 20% O), 8.18 from that at 78 cm⁻¹ (44% O, 41% Pb and 13% P) and 6.56 from that at 117 cm⁻¹ (42% O, 38% Pb and 11% P). The polar vibrations' mean frequency, weighted by what each adds and taken over inverse squares, is 49 cm⁻¹.", "Optical vibrations at Γ, without the longitudinal shift, run from 32 to 1070 cm⁻¹, and number 123. The lowest one's kinetic energy is 91% Pb, and the highest one's 56% O and 44% P. With the field that a long polar wave brings, the highest frequency in any direction is 1070 cm⁻¹."]}, "run_times": {"this_calculation": ["Our DFT code, LDA DFPT Γ-point phonons, permittivity and Born charges with their ground state (42 atoms, 36 k-points, further k-points of its own for the field's response): 3.4 min on 16 vCPUs (AMD EPYC)."]}}